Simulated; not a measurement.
{"formula": "C16H18ClNO2S", "space_group": "P-1", "property": "refractive index and optical absorption", "method": {"name": "r²SCAN+rVV10 by independent particles, moved to HSE06's gap, without excitons, local fields, phonons or spin–orbit coupling", "program": "dft", "known_error": "In our tests on three crystals of molecules or rare-gas atoms the refractive index was 6 to 9% too high, partly because their relaxed cells are denser than the measured ones."}, "notes": ["Local fields, which are strong in a molecule or a molecular ion, would lower the index most along its bonds, and can halve the birefringence, though they hardly changed a carbonate's.", "The onsets rest on HSE06's gap, which is too narrow in such crystals, and leave out excitons, which lower a real edge and so take back much of that error, or reverse it. In our two tests, that gap lay 0.3 and 0.4 eV above the measured edge of absorption.", "Coordinates of k are in the reciprocal axes of the conventional cell.", "The remaining notes are on the crystal's structure and ground state.", "In a crystal of molecules, the gap in r²SCAN+rVV10 was typically 35 to 45% narrower than by G₀W₀ in our tests."], "values": {"refractive_index_at_long_wavelengths": 1.73, "electronic_permittivity": 2.99, "refractive_index_at_589_nm": 1.76, "refractive_index_at_589_nm_by_polarisation": {"at 40° from a": 1.66, "at 38° from b": 1.79, "at 33° from c": 1.84}, "birefringence_at_long_wavelengths": 0.157, "birefringence_at_589_nm": 0.172, "abbe_number": 31, "onset_of_direct_absorption_at_1_per_μm_eV": 4.73, "onset_above_band_gap_eV": 0.02, "onset_of_direct_absorption_at_10_per_μm_eV": 4.82, "direct_absorption_at_589_nm_per_μm": 0, "efficiency_of_an_ideal_solar_cell_0.5_μm_thick_by_direct_absorption_percent": 0.0}, "structure": {"cell": {"a": 8.28, "b": 9.883, "c": 10.211, "alpha": 114.67, "beta": 92.41, "gamma": 97.94}, "sites": [["C", "2i", 0.0004, 0.1403, 0.2077], ["C", "2i", 0.0158, 0.4249, 0.7675], ["C", "2i", 0.0365, 0.6924, 0.1754], ["C", "2i", 0.0979, 0.8234, 0.875], ["C", "2i", 0.0918, 0.8609, 0.6673], ["C", "2i", 0.1664, 0.1493, 0.8306], ["C", "2i", 0.1921, 0.7344, 0.6443], ["C", "2i", 0.2304, 0.0047, 0.74], ["C", "2i", 0.256, 0.7981, 0.8062], ["C", "2i", 0.3433, 0.958, 0.8332], ["C", "2i", 0.3709, 0.3049, 0.5889], ["C", "2i", 0.413, 0.5529, 0.1574], ["C", "2i", 0.4121, 0.2251, 0.6663], ["C", "2i", 0.438, 0.4572, 0.6403], ["C", "2i", 0.4527, 0.4719, 0.234], ["C", "2i", 0.4804, 0.7046, 0.2065], ["H", "2i", -0.004, 0.1001, 0.6591], ["H", "2i", -0.0057, 0.3741, 0.6492], ["H", "2i", 0.0196, 0.8571, 0.574], ["H", "2i", 0.0547, 0.4832, 0.1906], ["H", "2i", 0.0062, 0.644, 0.0582], ["H", "2i", 0.0764, 0.8231, 0.9785], ["H", "2i", 0.1145, 0.6235, 0.6053], ["H", "2i", 0.1182, 0.105, 0.1853], ["H", "2i", 0.1463, 0.4717, 0.7989], ["H", "2i", 0.1687, 0.7318, 0.2006], ["H", "2i", 0.2891, 0.7306, 0.5739], ["H", "2i", 0.334, 0.7361, 0.8403], ["H", "2i", 0.2865, 0.2478, 0.4906], ["H", "2i", 0.3585, 0.0401, 0.9459], ["H", "2i", 0.3302, 0.4956, 0.0582], ["H", "2i", 0.3982, 0.3538, 0.1938], ["H", "2i", 0.4042, 0.5202, 0.5816], ["H", "2i", 0.451, 0.7663, 0.1452], ["O", "2i", 0.1943, 0.0058, 0.4754], ["O", "2i", 0.2259, 0.2324, 0.956], ["N", "2i", 0.0423, 0.1758, 0.7611], ["S", "2i", 0.3316, 0.026, 0.5855], ["Cl", "2i", 0.4477, 0.0513, 0.2165]], "relaxed_in": "r²SCAN+rVV10", "starting_structure": "a measured one from the Crystallography Open Database"}, "ground_state": {"method": "r²SCAN+rVV10", "program": "dft", "energy_above_hull_meV_per_atom": 233, "magnetic_order": "none"}, "notes_on_the_results": {"notes": ["Every transition is moved up by 0.98 eV, which makes the least direct gap 4.73 eV, as in HSE06. The band gap in HSE06 is 4.71 eV, and without phonons nothing is absorbed between the two.", "The transition across r²SCAN+rVV10's least direct gap, at the zone-boundary point k = (0, 0, 0.5), is weak: its Kane energy 2|p|²/m is 0.44 eV, as a mean over polarisations. The first transition at that point whose mean Kane energy is 1 eV or more lies 0.65 eV higher. But absorption is strong just above that gap, so the transition across the least direct gap doesn't describe the edge.", "Some polarisation reaches 1 per μm at 4.73 eV, and at 5.17 eV all of them do, a spread of 0.44 eV. The first polarisation lies at 47° from c and the last at 17° from a, 46° apart.", "Up to 12 eV, the mean ε₂, smoothed by 0.1 eV, has a peak of 3.8 at 6.1 eV."]}, "run_times": {"this_property": ["HSE06 single point with band energies (78 atoms, 8 k-points, bands at 4 k-points): 35 s on 32 vCPUs (Intel Xeon).", "r²SCAN+rVV10 single point with independent-particle optics (78 atoms, 36 k-points, 296 bands, k·p interpolation between the k-points): 2.6 min on 16 vCPUs (Intel Xeon).", "r²SCAN+rVV10 single point with independent-particle optics (78 atoms, 36 k-points, 1 k-point for the optics, 116 empty bands): 80 s on 16 vCPUs (Intel Xeon).", "Together these used 82 vCPU-minutes."]}}